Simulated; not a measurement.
{"formula": "CaInF3", "space_group": "R3m", "property": "large polarons", "method": {"name": "r²SCAN, by Fröhlich's model and Feynman's solution of it, from the band masses, the Born charges and the vibrations at Γ", "program": "dft", "known_error": "In our tests on six simple semiconductors and halides, the electrons' coupling lay within 20% of the value that follows from measurements in five (listed by Devreese, arXiv:cond-mat/0004497) and was half of it in CuCl (whose measured phonon we took from memory), and holes, edges of d or f bands and compounds of Pb, Bi or Po weren't tested."}, "notes": ["Spin–orbit coupling is left out. Where an edge is made of the levels of In, other than s levels, it can change that carrier's mass severalfold, and the other values change with the mass.", "Masses are in electron masses, at the polar phonons' energy from each band edge, and α is the Fröhlich coupling. The model leaves out short-range forces, which can trap a carrier whatever its α.", "Here k is in the reciprocal vectors of the cell that is given.", "The remaining notes are on the crystal's structure and ground state.", "The gap of a halide in r²SCAN is typically 25 to 35% too narrow, by our tests."], "structure": {"cell": {"a": 6.429, "c": 7.362}, "sites": [["Ca", "3a", 0, 0, 0], ["In", "3a", 0, 0, 0.4591], ["F", "9b", 0.188, 0.812, 0.8898]], "relaxed_in": "r²SCAN", "starting_structure": "a calculated one from the Alexandria database"}, "values": {"electron_frohlich_coupling": 3.1, "electron_polaron_binding_meV": 136, "electron_polaron_mass_m_e": 1.0, "hole_frohlich_coupling": 5.98, "hole_polaron_binding_meV": null, "hole_polaron_mass_m_e": null, "mean_longitudinal_polar_phonon_meV": 42}, "ground_state": {"method": "r²SCAN", "program": "dft", "energy_above_hull_meV_per_atom": 104, "magnetic_order": "none"}, "notes_on_the_results": {"notes": ["ε∞ is 3.07 and ε₀ is 10.7, and 1/ε∞ − 1/ε₀, as a mean over directions, is 0.232. The longitudinal polar modes that screen most lie between 31 and 54 meV.", "Electrons, at the zone-boundary point k = (0.5, 0, 0.5): the conductivity mass is 0.50, and α uses ⟨√m⟩² = 0.54. Summed over the polar modes, α is 3.10, and with a mean phonon of 42 meV the length √(ħ/2mω) is 13.0 Å. The polaron is bound by 136 meV, and its mass is 1.0. With the band's anisotropy, the coupling is taken to add to the polaron's mass as α = 3.42 would in a round band.", "Holes, at the zone-boundary point k = (0.5, 0.5, 0): the conductivity mass is 1.9, and α uses ⟨√m⟩² = 2.0. Summed over the polar modes, α is 5.98, and with a mean phonon of 42 meV the length √(ħ/2mω) is 6.8 Å. The polaron is bound by 280 meV, and its mass is 18. By direction and band, the masses run from about 1.3 to 4.5 or more, so one mass stands for them only roughly. The polaron's binding and mass count as no value, since so strongly coupled a carrier may well trap itself and hop, which a large polaron's model doesn't describe."]}, "run_times": {"this_property": ["r²SCAN DFPT Γ-point phonons, permittivity and Born charges with their ground state (5 atoms, 108 k-points, further k-points of its own for the field's response): 50 s on 4 vCPUs (Intel Xeon).", "r²SCAN single point with band energies, 2 runs (5 atoms, 108 k-points): 17 s (bands at 98 k-points) and 18 s (bands at 105 k-points) on 4 vCPUs (Intel Xeon).", "Together these used 5.7 vCPU-minutes."]}}